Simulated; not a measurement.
{"formula": "Ca3AsN", "space_group": "Pm-3m", "property": "surface energy and band edges", "of": {"face": "(1 1 0)", "termination": "half a plane of Ca, with CaAsN at 1.67 Å beneath it as cut"}, "method": {"name": "r²SCAN on a slab, with HSE06 for the band edges that are marked so", "program": "dft", "known_error": "In our tests on ten faces, ionisation energies were on average 0.4 eV off in HSE06 and 0.8 in r²SCAN, and up to 1.1 and 1.7 too low (MgO), and seven faces' affinities 0.3 and 0.4 eV off on average, and up to 0.9 and 1.2; the surface energy is untested."}, "notes": ["The band edges are the crystal's own, and leave out the face's states in the gap.", "The cut leaves half of one plane on each side, and a face that ends in a whole plane can have very different values.", "The cut breaks 18.9 Ca–As (3.35 Å) and 6.3 Ca–N (2.37 Å) bonds per nm², for the two new faces together.", "The slab is bare and stoichiometric. A learned potential (PET-OMat) chose its cut and starting positions, from which r²SCAN relaxed it, with its middle held. A reconstruction may have been missed.", "The remaining notes are on the crystal's structure and ground state.", "A real form can lie above another if it is made at high pressure or temperature. DFT can also misrank two forms, as r²SCAN puts rutile above anatase, and hcp Co above bcc."], "caution": "Some of these results are doubtful; see the notes after them.", "structure": {"cell": {"a": 4.738}, "sites": [["Ca", "3c", 0, 0.5, 0.5], ["As", "1a", 0, 0, 0], ["N", "1b", 0.5, 0.5, 0.5]], "relaxed_in": "r²SCAN", "starting_structure": "a calculated one from the Materials Project", "slab": {"atoms": 35, "thickness_A": 23.5, "surface_cell": {"a": 4.74, "b": 6.7, "gamma": 90.0}}}, "values": {"surface_energy_J_per_m2": 0.88, "ionisation_energy_eV": 1.73, "electron_affinity_eV": 0.65, "ionisation_energy_hse06_eV": 1.9, "electron_affinity_hse06_eV": 0.41, "gap_at_face_eV": 0.52, "empty_surface_states_below_conduction_bottom_eV": 0.56, "tensile_surface_stress_averaged_over_directions_N_per_m": 0.6, "outer_atoms_move_out_from_slab_middle_A": {"Ca": -0.53}}, "ground_state": {"method": "r²SCAN", "program": "dft", "energy_above_hull_meV_per_atom": 6, "magnetic_order": "none"}, "notes_on_the_results": {"notes": ["The ionisation energy lies outside the usual range, so it may be wrong.", "The lowest of the face's empty states lies only 1.22 eV under the vacuum level, and so may reach well outside the face.", "The surface stress isn't converged with thickness: a thinner slab gives 1.1 N/m.", "The remaining notes are on the crystal's structure and ground state.", "The crystal lies 6 meV per atom above another structure of this formula, a measured one (COD 1005009) in space group Pnma.", "At its size, the gap in r²SCAN is typically 20 to 40% too narrow, by our tests, and can be under half the real one."]}, "run_times": {"this_property": ["The learned potential PET-OMat, first guess at the structure, which DFT may not use (5 atoms): 10 s on 4 vCPUs (AMD EPYC).", "The learned potential PET-OMat, screening and relaxations of candidate slabs, 3 runs (at most 128 atoms): from 40 s (1 face) to 2.0 min (7 faces) on 16 vCPUs, summing to 3.6 min.", "r²SCAN relaxation in a fixed cell, 9 runs (cell with vacuum): from 14 s (25 atoms, 12 k-points, 5 steps) to 4.8 min (90 atoms, 9 k-points, 7 steps) on 16 vCPUs (Intel Xeon), summing to 15 min.", "r²SCAN single point, 13 runs: from 3 s (5 atoms, 150 k-points) to 93 s (30 atoms, 18 k-points, cell with vacuum) on 4 vCPUs (Intel Xeon), summing to 9.1 min.", "r²SCAN single point, 10 runs (cell with vacuum): from 37 s (60 atoms, 4 k-points) to 3.6 min (45 atoms, 72 k-points) on 16 vCPUs (Intel Xeon), summing to 16 min.", "r²SCAN single point with band energies, 4 runs (cell with vacuum): from 95 s (50 atoms, 18 k-points, bands at 18 k-points) to 4.8 min (45 atoms, 72 k-points, bands at 18 k-points) on 16 vCPUs (Intel Xeon), summing to 12 min.", "r²SCAN single point with band energies, 2 runs (5 atoms, bands at 1 k-point): 5 s (54 k-points) and 7 s (128 k-points) on 4 vCPUs (Intel Xeon).", "HSE06 single point (5 atoms, 128 k-points): 7 s on 16 vCPUs (AMD EPYC).", "HSE06 single point, 4 runs (cell with vacuum): from 80 s (25 atoms, 12 k-points) to 3.2 min (30 atoms, 10 k-points) on 16 vCPUs (Intel Xeon), summing to 10 min.", "Together these used 16 vCPU-hours.", "These runs were for 5 cuts of its faces together."]}}